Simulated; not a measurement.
{"formula": "Sr4CaAu5", "space_group": "P4/mmm", "property": "relaxed structure and formation energy", "method": {"name": "r²SCAN", "program": "dft", "known_error": "On alloys and other crystals with few anions or none in our tests, it missed measured formation enthalpies by 0.05 eV per atom and volumes by 1.5% on average. Its competing phases and elements may have used any of our builds. Put on one zero, their energies agreed within 0.13 meV per atom in nine of ten, but about one magnetic run in fifty ended in another state."}, "notes": ["A learned potential took the relaxation's first steps, and DFT finished it. No distortion of lower symmetry was looked for, except any that an order of spins or orbitals brings, so the crystal may be unstable against one.", "The values with spin–orbit coupling rest on a further run, with no atom moved. All the others leave it out.", "The hull is built from a list of measured and predicted phases of these elements, in the same method. Most of those were relaxed by a learned potential and then loosely by DFT, which in a few left the potential's cell as it was.", "In our tests the cohesive energies of 22 transition metals missed by 0.4 eV per atom on average, and a compound carries its elements' errors in proportion.", "The states at the Fermi level are averaged over about 0.1 eV.", "A label such as Sr1 counts that element's sites, in the structure's order.", "The formation energy is relative to fcc Sr (ferromagnetic in r²SCAN, unlike the real metal; the moments lower that metal by about 8 meV per Sr atom), fcc Ca and fcc Au.", "Our list of phases has no other structure of this formula, so none was compared."], "structure": {"cell": {"a": 3.777, "c": 18.746}, "sites": [["Sr", "2g", 0, 0, 0.1935], ["Sr", "2g", 0, 0, 0.3979], ["Ca", "1a", 0, 0, 0], ["Au", "1d", 0.5, 0.5, 0.5], ["Au", "2h", 0.5, 0.5, 0.0864], ["Au", "2h", 0.5, 0.5, 0.2961]], "relaxed_in": "r²SCAN", "before_relaxation": {"source": "a calculated one from the Alexandria database", "space_group": "P4/mmm", "cell": {"a": 3.822, "c": 18.833}, "sites": [["Sr", "2g", 0, 0, 0.1939], ["Sr", "2g", 0, 0, 0.3981], ["Ca", "1a", 0, 0, 0], ["Au", "1d", 0.5, 0.5, 0.5], ["Au", "2h", 0.5, 0.5, 0.0871], ["Au", "2h", 0.5, 0.5, 0.2964]]}}, "values": {"formation_energy_eV_per_atom": -0.771, "energy_above_hull_meV_per_atom": 57, "cohesive_energy_eV_per_atom": 3.41, "band_gap_eV": 0.0, "states_at_fermi_level_per_eV_per_atom": 0.66, "unenhanced_sommerfeld_coefficient_mJ_per_K2_per_mol_of_atoms": 1.56, "density_g_per_cm3": 8.54, "volume_Å3_per_atom": 26.75, "magnetic_order": "none", "formation_energy_with_spin_orbit_eV_per_atom": -0.768, "band_gap_with_spin_orbit_eV": 0.0, "states_at_fermi_level_with_spin_orbit_per_eV_per_atom": 0.63, "dimensions_of_bonding": 3, "is_polar": false, "nearest_neighbours_Å": {"Ca–Au": 3.12, "Sr–Au": 3.28}, "neighbours": {"Sr1": "8 Au (4 at 3.29 and 4 at 3.34 Å), 1 Ca at 3.63 Å and 5 Sr (4 at 3.78 and 1 at 3.83 Å)", "Sr2": "8 Au (4 at 3.28 and 4 at 3.29 Å) and 6 Sr (4 at 3.78 and 2 at 3.83 Å)", "Ca": "8 Au at 3.12 Å and 2 Sr at 3.63 Å", "Au1": "8 Sr at 3.29 Å", "Au2": "4 Ca at 3.12 Å, 1 Au at 3.24 Å and 4 Sr at 3.34 Å", "Au3": "8 Sr (4 at 3.28 and 4 at 3.29 Å)"}, "shortest_distances_of_other_pairs_Å": {"Ca–Ca": 3.78}, "lowest_mixture_of_other_formulas": [{"formula": "SrAu", "space_group": "P2_1/m", "share_of_atoms": 0.8, "formation_energy_eV_per_atom": -0.822, "structure_is_from": "the Materials Project"}, {"formula": "CaAu", "space_group": "P2_1/m", "share_of_atoms": 0.2, "formation_energy_eV_per_atom": -0.853, "structure_is_by_analogy": true}], "energy_above_that_mixture_meV_per_atom": 57}, "notes_on_the_results": {"notes": ["No lower state came from starting with parallel spins."]}, "run_times": {"relaxation_and_ground_state": ["The learned potential PET-MAD, first guess at the structure, which DFT may not use (10 atoms): 17 s on 4 vCPUs (AMD EPYC).", "r²SCAN single point, 5 runs (10 atoms): from 11 s (36 k-points, spin-polarised) to 38 s (128 k-points, spin-polarised, light settings) on 4 vCPUs, summing to 2.3 min.", "r²SCAN relaxation, 2 runs (10 atoms): 8 s (144 k-points, 5 steps) and 12 s (324 k-points, 4 steps) on 16 vCPUs.", "r²SCAN single point with band energies (10 atoms, 256 k-points, bands at 111 k-points): 16 s on 16 vCPUs (Intel Xeon).", "r²SCAN single point with density of states (10 atoms, 98 k-points, 784-point k-mesh for the density of states): 17 s on 4 vCPUs (AMD EPYC).", "r²SCAN+SOC single point with density of states (10 atoms, 98 k-points, 784-point k-mesh for the density of states): 31 s on 16 vCPUs (AMD EPYC).", "Together these used 29 vCPU-minutes."]}}